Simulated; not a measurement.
{"film": "amorphous SnO₂", "defect": "an oxygen vacancy", "method": "Plane-wave PAW DFT in our DFT code, at the one k-point (¼, ¼, ¼) and at the film's own fixed lattice. r²SCAN found the structures, with the middle of a smooth cutoff at 330 eV in the searches and then at 540 eV. HSE06, DD-PBE0 and HISS are single points at those structures, at 510 eV. DD-PBE0 has 1/ε∞ = 0.259 of exact exchange, by the film's calculated ε∞, and HISS is a double range-separated hybrid. An even number of electrons was relaxed without spin, and then tested for a lower magnetic state in r²SCAN, but in the hybrids only at saddles with a narrow gap. \"HSE06, relaxed\" is no single point, but has each structure converged again in HSE06. At each charge DFT relaxed starting structures about the site, and for a full shell that stayed there a learned potential proposed more. The lowest form at the site was taken, which needn't be the lowest in the cell. Where hops were searched, it then settled, step by step, into any lower minimum that it reaches with its electrons kept, either over less than 0.2 eV or, if that minimum is no hop away, by a way no higher than its lowest hop. Values are for the settled form unless they say otherwise. A vacancy lies at that O site of the perfect film which is left over when all O are matched to those by the least movement, so it can move while trapped electrons stay on some of the same metals. An ionised one often settles at another site, and its main level then includes that move. Annealing, which wasn't done, would let an ionised one find lower sites and the glass close up further about it, and so raise its levels. Where no other start held two electrons, some moved metals or an O by 1 to 3 Å to make room for them, and how fast such a form arises is unknown. A formation energy has the Fermi level at the conduction edge, counts O from ½O₂ and H from ½H₂ at rest, and has Kumagai and Oba's correction for a charge's images. A level (q/q′) is the Fermi level at which those charges tie. Levels are counted from the same method's conduction edge in the perfect cell, with its atoms at rest, so a negative one is in the gap and a positive one in the band. A hop moves an O or H by over 1.5 Å to another site, or changes what an H is bonded to. It keeps any trapped electrons at every minimum and saddle on its way, and in r²SCAN has a barrier back of at least 0.15 eV. Its barrier is r²SCAN's highest saddle over the start, with no zero-point energy or correction for images. Where it has several, those within 0.1 eV of that one were tested too, and some lower ones, as where its prefactor is large. Its rate adds the waiting time over any of them that lengthens the wait by a quarter or more in some method. An untested one may still be the slowest. A rate is along that one way, and counts no time in any minimum but the start. A hop's end may fall further. A single hop may be undone, so these aren't the activation energies of diffusion. Rates are from harmonic transition-state theory with quantum modes and no thermal expansion, times Skodje and Truhlar's tunnelling factor for a parabolic barrier. A prefactor is one saddle's rate divided by exp(−barrier/kT), so it includes the zero-point energy, which the barrier leaves out. Every method's rate has r²SCAN's prefactor, in which any other mode within 15 cm⁻¹ of zero counts as 15. A site that has no such form, as one that traps nothing, has no value. A hop is a site's lowest of its sort in r²SCAN, even where the defect would sooner ionise. A site has no value where none of that sort was converged, and may have none where its search suggests a lower one, so those that have one needn't be typical. Nor has it one in a method in which the hop is shallow, with a filled level at its start or a counted saddle over the conduction edge or within 0.3 eV of it. Two sites of a cell that give the same values, as where they lead to one form, count once. Each quantity is over the sites that have it in all the methods shown, and a method that lacks over a fifth of its sites isn't shown. Sites are grouped by the metals about the vacant site, the hydroxyl's O or the hydride, and for a level about the O that was taken out.", "film's_making": "The film is modelled by 6 cubic and periodic cells of 156 atoms, with no surface and no hydrogen of their own. They're fully oxidised (Sn at +4), so no cation dopes them, and they have no carriers. A learned potential cooled each from a melt, at 30 K/ps from 1,900 to 700 K, at no pressure. r²SCAN relaxed the cells to zero pressure, though a cube keeps a shear stress, mostly of 1 to 2 GPa, and aged them: it put a vacancy (neutral, and +2) or a proton at each O, or a hydride beside each metal atom, relaxed, undid that and relaxed again, and kept forms that were over 0.04 eV lower with no O–O or metal–metal bond. A wider search can still find lower ones. A sputtered or ALD film isn't made so, and its structure may differ.", "known_errors": {"levels": "A random sample of defects was repeated, across some tens of amorphous oxides of In or Sn with various other cations. At the same structures, 34 r²SCAN levels differed in VASP by 0.03 eV, and 70 formation energies by 0.05 (root mean squares; 2 and 4% of the gap). From each method's conduction edge, 136 levels lay on average 0.53 eV higher in r²SCAN than in the RPA with G₀W₀'s edge, and 0.38 higher in HSE06 (20 and 14% of G₀W₀'s gap). DD-PBE0's and HISS's differed from the RPA's by 2 and 4% of it (root mean squares), though their gaps are 19 and 23% wider. None of those was a one-electron level, or that of a hydroxyl's own search. The following tests are of the same methods in amorphous In–Ga–Zn oxides, and not in this film. At 34 sites r²SCAN's search was repeated with twice the effort and another seed. Of their 60 forms, 49 kept their energy within 0.05 eV. Seven came out lower, by up to 0.4 eV (about 30% of r²SCAN's gap), and four higher, by up to 0.75. Forms in five compositions were relaxed again in cells eight times as large, in r²SCAN at the lower cutoff and with no new search. Some bare vacancies then gave their electrons to the band, and fell by 0.4 to 1.5 eV (30% of r²SCAN's gap or more), so the small cell can hold forms that a film wouldn't. They were all three neutral ones whose filled level lay within 0.3 eV of the conduction edge, three of 13 from there to 0.7, and seven of nine at +1 within 0.6, but none of 13 deeper forms. With electrons kept at the defect, 39 levels moved by 0.05 eV (root mean square; 4% of that gap), and 81 formation energies by 0.06, but 20 others, in which more than five atoms move over 0.5 Å, by 0.18 (15%). Where the ionised vacancy barely stays at its site, how far it settles depends on the search. ", "hops": "A random sample of defects was repeated, across some tens of amorphous oxides of In or Sn with various other cations. At the same structures, 55 r²SCAN barriers differed in VASP by 0.04 eV (root mean square; 5% of their mean). Against the RPA at the same structures, 227 barriers differed by 14% of their mean in r²SCAN, 8% in HSE06, 7% in DD-PBE0 and 18% in HISS (root mean squares). On average r²SCAN's were 7% lower, and HISS's 7% higher. The following tests are of the same methods in amorphous In–Ga–Zn oxides, and not in this film. At 34 sites r²SCAN's search was repeated with twice the effort and another seed. Of their 50 lowest barriers, 37 stayed within 0.05 eV. The rest moved by a median of 24%, and three several-fold, mostly as the defect began in another form. At the full cutoff and with opposite finite differences, 12 hops' r²SCAN prefactors moved by 0.08 of a decade (root mean square; 20%), but the harmonic approximation itself wasn't tested. Converged again in cells eight times as large, in r²SCAN at the lower cutoff, 61 barriers moved by 0.10 eV (root mean square; 12% of their mean), and most where the defect rearranges the film widely. Nine more had saddles whose filled level lay over r²SCAN's conduction edge or within 0.3 eV of it, and at least four of those ionised. Even with their electrons kept at the defect, the nine fell by 25% on average (17% in HSE06 at those structures), and two by over 75%. "}, "lab_check": {"levels": "Nothing that this method gives for defects in this film has been checked against measurements. Against six measured amorphous oxides with Sn or Mg, HSE06's gaps were on average 31% too narrow, and HISS's and DD-PBE0's 12 and 15% off (root mean squares). What follows is of the same method in oxides of In, Ga and Zn alone. We found no measured thermodynamic level or formation energy of this defect in an amorphous film, so those and their trends with composition are unchecked. In crystalline ZnO, each method makes the vacancy deep, with no stable +1 charge, as is observed. Its filled level's depth there was 32% (1.0 eV) less than its absorption peak's energy in HSE06, which misses our bar of 0.8 eV, and 9 to 11% less in DD-PBE0 and HISS. With no bar set, 53 neutral vacancies' filled levels in amorphous InGaZnO₄ were compared with the mean optical depths of states in two sorts of transistor, which were put down to vacancies only by comparison with DFT. On average HSE06's were 17 and 31% too shallow, DD-PBE0's 36 and 13% too deep, and HISS's within 15%. HSE06's gap of amorphous InGaZnO₄ is 21% under measured ones, and DD-PBE0's and HISS's are 8 to 9% over.", "hops": "Nothing that this method gives for defects in this film has been checked against measurements. Against six measured amorphous oxides with Sn or Mg, HSE06's gaps were on average 31% too narrow, and HISS's and DD-PBE0's 12 and 15% off (root mean squares). What follows is of the same method in oxides of In, Ga and Zn alone. We found no measured barrier or rate that is known to be this defect's, so these values are unchecked. Models of films' anneals and transistors' drift that were built on like calculations have missed their tests against measurements."}, "density_g/cm³": 6.41, "sites": "24 in 6 cells, each chosen at random, apart from its cell's others", "of_which_are_in_a_lower_form_of_their_cell,_to_which_the_defect_led,_and_needn't_be_typical": 3, "mean_gap_eV": {"r²SCAN": 1.01}, "sites_that_trap_no_further_electrons_in_r²SCAN,_which_alone_searched_them": 0, "other_sites_by_their_stable_charge_at_the_conduction_edge,_before_any_hop": {"r²SCAN": {"+2": 23, "0": 1}}, "sites_whose_lowest_way_out_found_in_r²SCAN_is_to_ionise,_by_charge": {"0": 24}, "the level (+2/0) from the conduction edge, in eV": {"sites": 20, "mean": {"r²SCAN": 0.88}, "standard_deviation": {"r²SCAN": 0.6}, "least": {"r²SCAN": -0.04}, "most": {"r²SCAN": 2.15}, "note": "At 5 of the film's sites the form at charge 0 lies over 1 eV above another trap that its search found, and such sites raise the mean. At 6 of those 20 sites it rests on a form that is shallow in r²SCAN, with a filled level over the conduction edge or within 0.3 eV of it, and half or more of such forms ionised in a larger cell of an In–Ga–Zn oxide."}, "the level (+2/0) from the conduction edge once each charge has made the most downhill of its lowest few hops, if any, in eV": {"sites": 20, "mean": {"r²SCAN": 1.01}, "standard_deviation": {"r²SCAN": 0.54}, "least": {"r²SCAN": 0.27}, "most": {"r²SCAN": 2.19}, "note": "At 5 of the film's sites the form at charge 0 lies over 1 eV above another trap that its search found, and such sites raise the mean. At 6 of those 20 sites it rests on a form that is shallow in r²SCAN, with a filled level over the conduction edge or within 0.3 eV of it, and half or more of such forms ionised in a larger cell of an In–Ga–Zn oxide."}, "the level (+2/0) from the conduction edge with both charges at the chosen site, before any settling elsewhere, in eV": {"sites": 18, "mean": {"r²SCAN": 0.59}, "standard_deviation": {"r²SCAN": 0.52}, "least": {"r²SCAN": -0.27}, "most": {"r²SCAN": 1.82}, "note": "At 5 of the film's sites the form at charge 0 lies over 1 eV above another trap that its search found, and such sites raise the mean. At 6 of those 18 sites it rests on a form that is shallow in r²SCAN, with a filled level over the conduction edge or within 0.3 eV of it, and half or more of such forms ionised in a larger cell of an In–Ga–Zn oxide."}, "the trapped electrons' Kohn–Sham level, where it's the highest filled one, at charge 0, from the conduction edge, in eV": {"sites": 20, "mean": {"r²SCAN": -0.43}, "standard_deviation": {"r²SCAN": 0.29}, "least": {"r²SCAN": -1.11}, "most": {"r²SCAN": 0.0}, "note": "It leaves out any site whose level is buried in the valence band in one of these methods, and so may be too shallow. At 6 of those 20 sites it rests on a form that is shallow in r²SCAN, with a filled level over the conduction edge or within 0.3 eV of it, and half or more of such forms ionised in a larger cell of an In–Ga–Zn oxide."}, "the barrier of the lowest hop found at charge +2 (the vacancy moves), in eV": {"sites": 21, "mean": {"r²SCAN": 0.74}, "standard_deviation": {"r²SCAN": 0.43}, "least": {"r²SCAN": 0.26}, "most": {"r²SCAN": 1.93}}, "log10 of the rate per second of the lowest hop found at charge +2 (the vacancy moves), at 100 °C": {"sites": 21, "mean": {"r²SCAN": 3.0}, "standard_deviation": {"r²SCAN": 5.6}}, "log10 of the rate per second of the lowest hop found at charge +2 (the vacancy moves), at 250 °C": {"sites": 21, "mean": {"r²SCAN": 5.8}, "standard_deviation": {"r²SCAN": 4.0}, "note": "At 1 of the 24 sites the hop is too fast for the theory in some method, and the mean takes its formula's rate all the same, up to kT/h."}, "log10 of the rate per second of the lowest hop found at charge +2 (the vacancy moves), at 400 °C": {"sites": 21, "mean": {"r²SCAN": 7.4}, "standard_deviation": {"r²SCAN": 3.1}, "note": "At 1 of the 24 sites the hop is too fast for the theory in some method, and the mean takes its formula's rate all the same, up to kT/h."}, "the barrier of the lowest hop found at charge 0 (the vacancy moves), in eV": {"sites": 6, "note": "In r²SCAN the defect would probably ionise first at 6 of them, and the hop is shallow at 4 of them, where a larger cell would probably lower its barrier."}, "log10 of the rate per second of the lowest hop found at charge 0 (the vacancy moves), at 100 °C": {"sites": 6}, "log10 of the rate per second of the lowest hop found at charge 0 (the vacancy moves), at 250 °C": {"sites": 6}, "log10 of the rate per second of the lowest hop found at charge 0 (the vacancy moves), at 400 °C": {"sites": 6}}